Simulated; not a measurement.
{"formula": "PtO2N2", "space_group": "R-3m", "property": "point defect", "of": {"defect": "O vacancy"}, "method": {"name": "HSE06 supercell at one k-point, with the atoms held where r²SCAN+rVV10 left them after a search in PBEsol, and corrected for its size", "program": "VASP 6.6.1, with our DFT code for the band gap and the permittivities, and pydefect 0.10.1 for the correction", "known_error": "Seven anion vacancies' levels were 0.5 eV from measured ones on average."}, "notes": ["Charges from +2 to −2 were calculated, in a supercell of 65 atoms whose images lie 10.2 Å apart. There, at one mean-value k-point, away from Γ, VASP relaxed twelve defect structures with PBEsol, and then, with r²SCAN+rVV10, the best at each charge that the defect held. A relaxation stops, often at its first step in the second functional, once it is predicted to gain under 4 meV more in the first or 8 meV in the second, and that gain is counted. One that runs out of steps may have up to 50 meV left. The size correction (after Kumagai and Oba) uses a static permittivity of 2.6 to 7.6 by axis.", "Each charge's spin was chosen at a k-point that splits degenerate levels, and in PBEsol unless another came close there, so a higher one may be the true one.", "The remaining notes are on the crystal's structure and ground state.", "In our tests on compounds of Rh, Ir, Pd, Pt or Au with oxygen or a halogen, the gap in r²SCAN+rVV10 was typically 30 to 50% narrower than HSE06's, which may itself be too wide."], "caution": "Some of these results are doubtful; see the notes after them.", "values": {"host_band_gap_eV": 3.35, "stable_charges": [0, -1, -2], "transition_levels": [{"charges": "0/-1", "above_valence_band_eV": 2.12, "below_conduction_band_eV": 1.23}, {"charges": "-1/-2", "above_valence_band_eV": 3.19, "below_conduction_band_eV": 0.16}]}, "structure": {"cell": {"a": 3.134, "c": 23.612}, "sites": [["Pt", "3a", 0, 0, 0], ["O", "6c", 0, 0, 0.2942], ["N", "6c", 0, 0, 0.4768]], "relaxed_in": "r²SCAN+rVV10", "starting_structure": "a calculated one from the Alexandria database"}, "ground_state": {"method": "r²SCAN+rVV10", "program": "our DFT code", "energy_above_hull_meV_per_atom": 73, "magnetic_order": "none"}, "notes_on_the_results": {"notes": ["VASP then ran HSE06 on three of the defect's structures and on the perfect cell, with the atoms held. Those are the states that were stable in r²SCAN or might become so, and the hybrid hasn't tested any other charge. The valence-band top is the perfect cell's highest level, moved by r²SCAN's step from its k-point to the true top, and the gap of 3.3 eV is HSE06's by our DFT code. These values leave out spin–orbit coupling, which widens the ground state's gap by 0.02 eV.", "As the Fermi level rises through the gap, the defect's charge goes from 0 to −1, then −2. (0/−1) lies 2.12 eV above the valence-band top and 1.23 eV below the conduction-band bottom. (−1/−2) lies 3.19 eV above the valence-band top and 0.16 eV below the conduction-band bottom. No positive state was found to be stable in the gap.", "Counting from the valence-band top, the study from r²SCAN+rVV10's energies, in the same gap, has (0/−1) at 2.33 eV; (−1/−2) at 3.31 eV.", "At a charge of 0, its 3 nearest Pt (at first 2.03 Å away) move about 0.05 Å inwards. At a charge of −1, with one unpaired electron and 85% of the atoms' spin on three Pt and two O, its 3 nearest Pt (at first 2.03 Å away) move about 0.05 Å inwards. At a charge of −2, with two unpaired electrons and 67% of the atoms' spin on three Pt, its 3 nearest Pt (at first 2.03 Å away) move about 0.05 Å inwards.", "At a charge of −2, HSE06 leaves a force of 0.8 eV/Å, net of any in the perfect cell, on an atom, so that state might gain up to some tenths of an eV by relaxing.", "That near the conduction-band bottom, and at so high a charge, (−1/−2) may not lie in the gap at all, given the error of the correction for the cell's size.", "In the study in r²SCAN, the last electron at a charge of −2 is bound hardly more deeply, if at all, than one that traps itself in the perfect crystal, which gains 0.30 eV with its self-interaction avoided. So it may belong or pass to the host, and that charge may not be stable. In such a compound of Pt, HSE06's gap may be too wide as well as too narrow, and the levels' depths err with it."]}, "run_times": {"this_property": ["Our DFT code, r²SCAN single point, 2 runs (5 atoms): 5 s (169 k-points) and 7 s (722 k-points) on 4 vCPUs (AMD EPYC).", "Our DFT code, r²SCAN single point with band energies, 4 runs (5 atoms): from 5 s (169 k-points, bands at 15 k-points) to 6 s (169 k-points, bands at 42 k-points) on 4 vCPUs (AMD EPYC), summing to 22 s.", "Our DFT code, HSE06 single point with band energies (5 atoms, 169 k-points, bands at 4 k-points): 29 s on 16 vCPUs (AMD EPYC).", "Our DFT code, r²SCAN DFPT Γ-point phonons, permittivity and Born charges with their ground state (5 atoms, 338 k-points, further k-points of its own for the field's response): 12 s on 16 vCPUs (AMD EPYC).", "pydefect, finite-size charge corrections, 14 runs: 2 to 4 s each on 4 vCPUs, summing to 41 s.", "Its runs, timed or not, include those on the perfect crystal, and the semilocal search for the defect's structures."]}}